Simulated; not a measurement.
{"formula": "ZrVAl6", "space_group": "P4/mmm", "property": "relaxed structure and formation energy", "method": {"name": "r²SCAN", "program": "dft", "known_error": "On magnetic metals in our tests, it missed measured formation enthalpies by 0.08 eV per atom and volumes by 2% on average. Its competing phases and elements may have used any of our builds. Put on one zero, their energies agreed within 0.13 meV per atom in nine of ten, but about one magnetic run in fifty ended in another state."}, "notes": ["A learned potential took the relaxation's first steps, and DFT finished it. No distortion of lower symmetry was looked for, except any that an order of spins or orbitals brings, so the crystal may be unstable against one.", "The hull is built from a list of measured and predicted phases of these elements, in the same method. Most of those were relaxed by a learned potential and then loosely by DFT, which in a few left the potential's cell as it was.", "In our tests the cohesive energies of 22 transition metals missed by 0.4 eV per atom on average, and a compound carries its elements' errors in proportion.", "The states at the Fermi level are averaged over about 0.1 eV.", "A label such as Al1 counts that element's sites, in the structure's order.", "The formation energy is relative to ω-Zr (lower in r²SCAN than its usual form), bcc V and fcc Al.", "Our list of phases has no other structure of this formula, so none was compared."], "caution": "Some of these results are doubtful; see the notes after them.", "values": {"formation_energy_eV_per_atom": -0.397, "energy_above_hull_meV_per_atom": 34, "cohesive_energy_eV_per_atom": 4.39, "band_gap_eV": 0.0, "states_at_fermi_level_per_eV_per_atom": 0.26, "unenhanced_sommerfeld_coefficient_mJ_per_K2_per_mol_of_atoms": 0.6, "density_g_per_cm3": 3.96, "volume_Å3_per_atom": 15.95, "magnetic_order": "ferromagnetic", "kind_of_order_is_decided_in_this_method": false, "net_moment_μB_per_formula_unit": 0.13, "dimensions_of_bonding": 3, "is_polar": false, "nearest_neighbours_Å": {"Al–Al": 2.72, "V–Al": 2.72, "Zr–Al": 2.72}, "neighbours": {"Zr": "12 Al (4 at 2.72 and 8 at 2.97 Å) [cuboctahedron]", "V": "12 Al (4 at 2.72 and 8 at 2.81 Å) [cuboctahedron]", "Al1": "4 V at 2.72 Å and 8 Al at 2.81 Å [cuboctahedron]", "Al2": "4 Zr at 2.72 Å and 8 Al at 2.97 Å [cuboctahedron]", "Al3": "8 Al (4 at 2.72, 2 at 2.81 and 2 at 2.97 Å), 2 V at 2.81 Å and 2 Zr at 2.97 Å [cuboctahedron]"}, "shortest_distances_of_other_pairs_Å": {"Zr–Zr": 3.85, "V–V": 3.85}, "lowest_mixture_of_other_formulas": [{"formula": "VAl3", "space_group": "I4/mmm", "share_of_atoms": 0.5, "formation_energy_eV_per_atom": -0.336, "structure_is_from": "the Materials Project"}, {"formula": "ZrAl3", "space_group": "I4/mmm", "share_of_atoms": 0.5, "formation_energy_eV_per_atom": -0.525, "structure_is_from": "the Materials Project"}], "energy_above_that_mixture_meV_per_atom": 34}, "structure": {"cell": {"a": 3.848, "c": 8.618}, "sites": [["Zr", "1a", 0, 0, 0], ["V", "1d", 0.5, 0.5, 0.5], ["Al", "1b", 0, 0, 0.5], ["Al", "1c", 0.5, 0.5, 0], ["Al", "4i", 0, 0.5, 0.2629]], "relaxed_in": "r²SCAN", "before_relaxation": {"source": "a guess, made by putting other elements into a known structure and scaling its cell", "space_group": "P4/mmm", "cell": {"a": 3.838, "c": 8.699}, "sites": [["Zr", "1a", 0, 0, 0], ["V", "1d", 0.5, 0.5, 0.5], ["Al", "1b", 0, 0, 0.5], ["Al", "1c", 0.5, 0.5, 0], ["Al", "4i", 0, 0.5, 0.256]]}}, "notes_on_the_results": {"notes": ["Another state ties with parallel spins, which are shown by convention.", "The magnetic order is undecided, since the lowest states are too close to rank with confidence. DFT often gives a metal weak moments that the real one lacks, so this one's may not be real."]}, "run_times": {"relaxation_and_ground_state": ["The learned potential PET-OMat, first guess at the structure, which DFT may not use (8 atoms): 12 s on 4 vCPUs (AMD EPYC).", "r²SCAN single point, 7 runs: from 6 s (8 atoms, 256 k-points, light settings) to 20 s (16 atoms, 128 k-points, spin-polarised, light settings) on 4 vCPUs (AMD EPYC), summing to 96 s.", "r²SCAN single point, 3 runs (16 atoms, spin-polarised): from 10 s (128 k-points, light settings) to 18 s (324 k-points) on 16 vCPUs (AMD EPYC), summing to 41 s.", "r²SCAN relaxation, 2 runs (8 atoms, 294 k-points, spin-polarised, 5 steps): 9 s each on 16 vCPUs (AMD EPYC).", "r²SCAN single point with band energies (8 atoms, 648 k-points, bands at 178 k-points, spin-polarised): 10 s on 16 vCPUs (AMD EPYC).", "Together these used 26 vCPU-minutes."]}}